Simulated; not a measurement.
{"material": "amorphous Ti₀.₈Sc₀.₂O₁.₃₈N₀.₃₅ on GaN", "family": "amorphous insulators on GaN and silicon carbide", "design": {"channel": "GaN", "host": "Ti", "guest": "Sc", "share": 0.2, "nitrogen": 0.2}, "what": "one periodic stack of amorphous Ti₀.₈Sc₀.₂O₁.₃₈N₀.₃₅ and GaN(0001), with two interfaces", "formula": "Ga120Sc8Ti33H18N136O63", "method": "Quenched from the melt with the learned potential PET-MAD, and partly relaxed in r²SCAN with the channel's inner planes held. The barriers use this stack's line-up, HSE06 edges for the channel, and dielectric-dependent PBE0 edges for the vibrating glass. The channel is two mirrored halves, whose backs are capped with hydrogen and face each other across a gap.", "check_against_measurements": {"summary": "Barriers for holes were compared with 18 photoemission values from three groups, mostly of simple oxides on GaN. A change of insulator within one group's values was 0.63 eV off, against 1.03 eV for predicting no change, but among the metal oxides alone it was hardly better than predicting no change. Barriers for electrons failed the same check (1.6 eV off, no better than no change), and oxynitrides, the interface's own dipole and the other properties are unchecked.", "properties": {"barrier for holes": {"bar": "missed, with an error in a change of 0.63 eV, where 0.5 was allowed and predicting no change gives 1.03", "least_change_taken_as_resolved": "0.65 eV"}}, "failed": {"barrier for electrons": "an error in a change of 1.63 eV, against a bar of 0.50 and 1.60 for predicting no change"}}, "known_limit": "Against 12 measured cases on GaN and SiC, ten of this method's conduction edges were within about 0.8 eV, as often high as low. MgO's was about 3 eV too low, and that of an oxide of Al and Ti 1.5 eV too high. So a change in the barrier for electrons between insulators was no better than predicting none.", "caveats": ["By our own rule, a cell is partly crystallised if its cations' strongest Bragg peak is over half a perfect crystal's. Glassy ones have 0.15 to 0.4 of it, and some lie between.", "The hybrid's gaps of these glasses can miss those of real films by about 2 eV either way. Silica's is 9.9 eV against a measured 8.9 (Afanas'ev and Stesmans, 2000), and MgO's barriers on GaN are 2.3 eV for holes and 0.1 for electrons, against a measured 1.2 and 2.8 (Supardan and colleagues, 2019)."], "against_photoemission": "This very pair wasn't compared. In the check's TiO₂ on GaN, the insulator's conduction edge over the channel's valence edge is 0.53 eV above one group's measured value, and the barrier for holes is 0.34 eV above one group's measured value. Nitrogen moves the valence edge, and this design may miss by another amount.", "quench_ps": 14.4, "partly_crystallised": false, "strongest_bragg_peak_of_the_cations": 0.376, "barriers_ev": {"electrons": 0.605, "holes": -0.239}, "r2scan_gap_at_one_k_point_ev": 1.869, "largest_force_left_ev_angstrom": 0.066, "structure_from_learned_potential": {"lattice_angstrom": [[9.567, 5.524, 0.0], [-9.567, 5.524, 0.0], [0.0, 0.0, 45.926]], "sites_fractional": [["Ga", 0.9971, 0.5027, 0.6127], ["Ga", 0.169, 0.838, 0.6106], ["Ga", 0.0012, 0.0051, 0.6112], ["Ga", 0.1681, 0.3388, 0.6087], ["Ga", 0.3313, 0.6683, 0.6101], ["Ga", 0.3342, 0.1715, 0.6107], ["Ga", 0.4995, 0.5042, 0.6095], ["Ga", 0.6649, 0.8354, 0.6088], ["Ga", 0.4983, 0.0022, 0.6103], ["Ga", 0.6649, 0.3369, 0.6126], ["Ga", 0.8316, 0.6733, 0.6097], ["Ga", 0.8305, 0.1688, 0.6091], ["N", 0.1638, 0.6678, 0.5972], ["N", 0.3341, 0.0047, 0.5966], ["N", 0.1684, 0.1715, 0.5965], ["N", 0.3328, 0.5036, 0.5957], ["N", 0.4963, 0.8356, 0.5963], ["N", 0.5014, 0.3374, 0.5969], ["N", 0.6651, 0.6693, 0.5953], ["N", 0.8326, 0.0024, 0.5963], ["N", 0.6643, 0.1705, 0.5972], ["N", 0.8308, 0.5033, 0.5981], ["N", 0.0018, 0.8379, 0.597], ["N", 0.9992, 0.3379, 0.5969], ["Ga", 0.1659, 0.6664, 0.5547], ["Ga", 0.3334, 0.0005, 0.5543], ["Ga", 0.1671, 0.1671, 0.5541], ["Ga", 0.3335, 0.5006, 0.5537], ["Ga", 0.4992, 0.8334, 0.554], ["Ga", 0.5006, 0.3337, 0.5545], ["Ga", 0.6664, 0.6667, 0.5535], ["Ga", 0.8335, 0.0002, 0.554], ["Ga", 0.666, 0.1674, 0.5544], ["Ga", 0.833, 0.5, 0.555], ["Ga", 0.0006, 0.834, 0.5544], ["Ga", 0.0002, 0.3346, 0.5543], ["N", 0.0, 0.5, 0.5404], ["N", 0.1667, 0.8333, 0.5404], ["N", 0.0, 0.0, 0.5404], ["N", 0.1667, 0.3333, 0.5404], ["N", 0.3333, 0.6667, 0.5404], ["N", 0.3333, 0.1667, 0.5404], ["N", 0.5, 0.5, 0.5404], ["N", 0.6667, 0.8333, 0.5404], ["N", 0.5, 0.0, 0.5404], ["N", 0.6667, 0.3333, 0.5404], ["N", 0.8333, 0.6667, 0.5404], ["N", 0.8333, 0.1667, 0.5404], ["Ga", 0.0, 0.5, 0.4978], ["Ga", 0.1667, 0.8333, 0.4978], ["Ga", 0.0, 0.0, 0.4978], ["Ga", 0.1667, 0.3333, 0.4978], ["Ga", 0.3333, 0.6667, 0.4978], ["Ga", 0.3333, 0.1667, 0.4978], ["Ga", 0.5, 0.5, 0.4978], ["Ga", 0.6667, 0.8333, 0.4978], ["Ga", 0.5, 0.0, 0.4978], ["Ga", 0.6667, 0.3333, 0.4978], ["Ga", 0.8333, 0.6667, 0.4978], ["Ga", 0.8333, 0.1667, 0.4978], ["N", 0.1667, 0.6667, 0.4839], ["N", 0.3333, 1.0, 0.4839], ["N", 0.1667, 0.1667, 0.4839], ["N", 0.3333, 0.5, 0.4839], ["N", 0.5, 0.8333, 0.4839], ["N", 0.5, 0.3333, 0.4839], ["N", 0.6667, 0.6667, 0.4839], ["N", 0.8333, 1.0, 0.4839], ["N", 0.6667, 0.1667, 0.4839], ["N", 0.8333, 0.5, 0.4839], ["N", 0.0, 0.8333, 0.4839], ["N", 1.0, 0.3333, 0.4839], ["Ga", 0.1667, 0.6667, 0.4413], ["Ga", 0.3333, 1.0, 0.4413], ["Ga", 0.1667, 0.1667, 0.4413], ["Ga", 0.3333, 0.5, 0.4413], ["Ga", 0.5, 0.8333, 0.4413], ["Ga", 0.5, 0.3333, 0.4413], ["Ga", 0.6667, 0.6667, 0.4413], ["Ga", 0.8333, 1.0, 0.4413], ["Ga", 0.6667, 0.1667, 0.4413], ["Ga", 0.8333, 0.5, 0.4413], ["Ga", 0.0, 0.8333, 0.4413], ["Ga", 1.0, 0.3333, 0.4413], ["N", 0.0, 0.5, 0.4273], ["N", 0.1667, 0.8333, 0.4273], ["N", 0.0, 0.0, 0.4273], ["N", 0.1667, 0.3333, 0.4273], ["N", 0.3333, 0.6667, 0.4273], ["N", 0.3333, 0.1667, 0.4273], ["N", 0.5, 0.5, 0.4273], ["N", 0.6667, 0.8333, 0.4273], ["N", 0.5, 0.0, 0.4273], ["N", 0.6667, 0.3333, 0.4273], ["N", 0.8333, 0.6667, 0.4273], ["N", 0.8333, 0.1667, 0.4273], ["Ga", 0.0, 0.5, 0.3847], ["Ga", 0.1667, 0.8333, 0.3847], ["Ga", 0.0, 0.0, 0.3847], ["Ga", 0.1667, 0.3333, 0.3847], ["Ga", 0.3333, 0.6667, 0.3847], ["Ga", 0.3333, 0.1667, 0.3847], ["Ga", 0.5, 0.5, 0.3847], ["Ga", 0.6667, 0.8333, 0.3847], ["Ga", 0.5, 0.0, 0.3847], ["Ga", 0.6667, 0.3333, 0.3847], ["Ga", 0.8333, 0.6667, 0.3847], ["Ga", 0.8333, 0.1667, 0.3847], ["N", 0.1667, 0.6667, 0.3708], ["N", 0.3333, 1.0, 0.3708], ["N", 0.1667, 0.1667, 0.3708], ["N", 0.3333, 0.5, 0.3708], ["N", 0.5, 0.8333, 0.3708], ["N", 0.5, 0.3333, 0.3708], ["N", 0.6667, 0.6667, 0.3708], ["N", 0.8333, 1.0, 0.3708], ["N", 0.6667, 0.1667, 0.3708], ["N", 0.8333, 0.5, 0.3708], ["N", 0.0, 0.8333, 0.3708], ["N", 1.0, 0.3333, 0.3708], ["H", 0.3333, 1.0, 0.3486], ["H", 0.1667, 0.1667, 0.3486], ["H", 0.3333, 0.5, 0.3486], ["H", 0.5, 0.8333, 0.3486], ["H", 0.6667, 0.6667, 0.3486], ["H", 0.6667, 0.1667, 0.3486], ["H", 0.8333, 0.5, 0.3486], ["H", 0.0, 0.8333, 0.3486], ["H", 1.0, 0.3333, 0.3486], ["Ga", 0.0042, 0.5035, 0.9984], ["Ga", 0.1656, 0.8346, 0.9972], ["Ga", 0.9987, 0.0006, 0.0029], ["Ga", 0.1645, 0.3321, 0.9976], ["Ga", 0.3349, 0.6655, 0.9993], ["Ga", 0.3291, 0.1651, 0.0006], ["Ga", 0.4969, 0.4992, 0.0003], ["Ga", 0.6635, 0.8322, 0.002], ["Ga", 0.499, 0.999, 0.0008], ["Ga", 0.6667, 0.3339, 0.0073], ["Ga", 0.8329, 0.6703, 1.0], ["Ga", 0.8364, 0.1698, 0.999], ["N", 0.1698, 0.6715, 0.0128], ["N", 0.3319, 0.9988, 0.0132], ["N", 0.1654, 0.1688, 0.0147], ["N", 0.3297, 0.4965, 0.0141], ["N", 0.498, 0.8322, 0.0147], ["N", 0.4979, 0.3315, 0.0138], ["N", 0.6656, 0.6659, 0.0143], ["N", 0.8307, 0.0011, 0.0143], ["N", 0.6682, 0.1676, 0.0142], ["N", 0.8344, 0.5027, 0.0131], ["N", 0.001, 0.8329, 0.0144], ["N", 0.9983, 0.3359, 0.0135], ["Ga", 0.1679, 0.6681, 0.0557], ["Ga", 0.3323, 0.9989, 0.0561], ["Ga", 0.1667, 0.168, 0.0568], ["Ga", 0.3319, 0.4993, 0.0562], ["Ga", 0.499, 0.8323, 0.0569], ["Ga", 0.4979, 0.3331, 0.0573], ["Ga", 0.6667, 0.6665, 0.0567], ["Ga", 0.833, 0.0004, 0.0569], ["Ga", 0.6674, 0.1651, 0.0573], ["Ga", 0.8359, 0.5023, 0.0569], ["Ga", 0.0012, 0.8333, 0.0566], ["Ga", 0.0004, 0.3339, 0.0559], ["N", 0.0, 0.5, 0.0705], ["N", 0.1667, 0.8333, 0.0705], ["N", 0.0, 0.0, 0.0705], ["N", 0.1667, 0.3333, 0.0705], ["N", 0.3333, 0.6667, 0.0705], ["N", 0.3333, 0.1667, 0.0705], ["N", 0.5, 0.5, 0.0705], ["N", 0.6667, 0.8333, 0.0705], ["N", 0.5, 0.0, 0.0705], ["N", 0.6667, 0.3333, 0.0705], ["N", 0.8333, 0.6667, 0.0705], ["N", 0.8333, 0.1667, 0.0705], ["Ga", 0.0, 0.5, 0.1131], ["Ga", 0.1667, 0.8333, 0.1131], ["Ga", 0.0, 0.0, 0.1131], ["Ga", 0.1667, 0.3333, 0.1131], ["Ga", 0.3333, 0.6667, 0.1131], ["Ga", 0.3333, 0.1667, 0.1131], ["Ga", 0.5, 0.5, 0.1131], ["Ga", 0.6667, 0.8333, 0.1131], ["Ga", 0.5, 0.0, 0.1131], ["Ga", 0.6667, 0.3333, 0.1131], ["Ga", 0.8333, 0.6667, 0.1131], ["Ga", 0.8333, 0.1667, 0.1131], ["N", 0.1667, 0.6667, 0.127], ["N", 0.3333, 1.0, 0.127], ["N", 0.1667, 0.1667, 0.127], ["N", 0.3333, 0.5, 0.127], ["N", 0.5, 0.8333, 0.127], ["N", 0.5, 0.3333, 0.127], ["N", 0.6667, 0.6667, 0.127], ["N", 0.8333, 1.0, 0.127], ["N", 0.6667, 0.1667, 0.127], ["N", 0.8333, 0.5, 0.127], ["N", 0.0, 0.8333, 0.127], ["N", 1.0, 0.3333, 0.127], ["Ga", 0.1667, 0.6667, 0.1697], ["Ga", 0.3333, 1.0, 0.1697], ["Ga", 0.1667, 0.1667, 0.1697], ["Ga", 0.3333, 0.5, 0.1697], ["Ga", 0.5, 0.8333, 0.1697], ["Ga", 0.5, 0.3333, 0.1697], ["Ga", 0.6667, 0.6667, 0.1697], ["Ga", 0.8333, 1.0, 0.1697], ["Ga", 0.6667, 0.1667, 0.1697], ["Ga", 0.8333, 0.5, 0.1697], ["Ga", 0.0, 0.8333, 0.1697], ["Ga", 1.0, 0.3333, 0.1697], ["N", 0.0, 0.5, 0.1836], ["N", 0.1667, 0.8333, 0.1836], ["N", 0.0, 0.0, 0.1836], ["N", 0.1667, 0.3333, 0.1836], ["N", 0.3333, 0.6667, 0.1836], ["N", 0.3333, 0.1667, 0.1836], ["N", 0.5, 0.5, 0.1836], ["N", 0.6667, 0.8333, 0.1836], ["N", 0.5, 0.0, 0.1836], ["N", 0.6667, 0.3333, 0.1836], ["N", 0.8333, 0.6667, 0.1836], ["N", 0.8333, 0.1667, 0.1836], ["Ga", 0.0, 0.5, 0.2262], ["Ga", 0.1667, 0.8333, 0.2262], ["Ga", 0.0, 0.0, 0.2262], ["Ga", 0.1667, 0.3333, 0.2262], ["Ga", 0.3333, 0.6667, 0.2262], ["Ga", 0.3333, 0.1667, 0.2262], ["Ga", 0.5, 0.5, 0.2262], ["Ga", 0.6667, 0.8333, 0.2262], ["Ga", 0.5, 0.0, 0.2262], ["Ga", 0.6667, 0.3333, 0.2262], ["Ga", 0.8333, 0.6667, 0.2262], ["Ga", 0.8333, 0.1667, 0.2262], ["N", 0.1667, 0.6667, 0.2401], ["N", 0.3333, 1.0, 0.2401], ["N", 0.1667, 0.1667, 0.2401], ["N", 0.3333, 0.5, 0.2401], ["N", 0.5, 0.8333, 0.2401], ["N", 0.5, 0.3333, 0.2401], ["N", 0.6667, 0.6667, 0.2401], ["N", 0.8333, 1.0, 0.2401], ["N", 0.6667, 0.1667, 0.2401], ["N", 0.8333, 0.5, 0.2401], ["N", 0.0, 0.8333, 0.2401], ["N", 1.0, 0.3333, 0.2401], ["H", 0.3333, 1.0, 0.2624], ["H", 0.1667, 0.1667, 0.2624], ["H", 0.3333, 0.5, 0.2624], ["H", 0.5, 0.8333, 0.2624], ["H", 0.6667, 0.6667, 0.2624], ["H", 0.6667, 0.1667, 0.2624], ["H", 0.8333, 0.5, 0.2624], ["H", 0.0, 0.8333, 0.2624], ["H", 1.0, 0.3333, 0.2624], ["O", 0.2198, 0.7859, 0.8417], ["Ti", 0.9964, 0.1813, 0.6646], ["Ti", 0.9048, 0.4254, 0.8062], ["Ti", 0.0341, 0.6275, 0.7564], ["Ti", 0.9715, 0.8565, 0.6742], ["O", 0.3433, 0.3592, 0.6971], ["O", 0.1458, 0.8508, 0.9558], ["O", 0.6073, 0.5599, 0.8537], ["O", 0.9862, 0.4174, 0.8475], ["O", 0.2632, 0.0305, 0.7596], ["O", 0.1658, 0.3469, 0.6505], ["Ti", 0.8051, 0.9752, 0.7249], ["O", 0.8417, 0.9877, 0.9177], ["O", 0.8258, 0.1513, 0.9582], ["Ti", 0.9684, 0.4603, 0.8878], ["Sc", 0.6438, 0.9073, 0.8704], ["Ti", 0.4025, 0.8201, 0.832], ["O", 0.3958, 0.1764, 0.8138], ["O", 0.0196, 0.525, 0.7147], ["Ti", 0.289, 0.1815, 0.7865], ["O", 0.4143, 0.576, 0.7479], ["O", 0.5304, 0.0035, 0.9619], ["O", 0.6554, 0.5101, 0.6913], ["N", 0.9972, 0.3327, 0.9078], ["N", 0.8871, 0.4073, 0.7623], ["Ti", 0.6416, 0.6504, 0.672], ["O", 0.9853, 0.702, 0.6878], ["O", 0.0244, 0.5395, 0.9594], ["O", 0.8029, 0.8585, 0.8658], ["O", 0.9951, 0.1315, 0.8564], ["N", 0.7155, 0.3711, 0.8127], ["Ti", 0.0709, 0.3033, 0.8374], ["N", 0.9895, 0.0126, 0.7468], ["Ti", 0.3598, 0.7157, 0.7304], ["N", 0.2291, 0.7441, 0.7495], ["N", 0.3511, 0.8347, 0.6952], ["O", 0.5607, 0.1445, 0.7669], ["O", 0.0315, 0.8771, 0.8017], ["O", 0.633, 0.8142, 0.6481], ["O", 0.3521, 0.5264, 0.9126], ["Ti", 0.8108, 0.8201, 0.9374], ["O", 0.4992, 0.4966, 0.9608], ["Ti", 0.4815, 0.3084, 0.6777], ["Sc", 0.5526, 0.1376, 0.8134], ["Ti", 0.6917, 0.3179, 0.7502], ["N", 0.4758, 0.1582, 0.6965], ["O", 0.1123, 0.6137, 0.9046], ["N", 0.1261, 0.3185, 0.9578], ["O", 0.7215, 0.826, 0.7479], ["Ti", 0.8574, 0.8362, 0.7746], ["O", 0.4686, 0.7248, 0.8614], ["O", 0.1897, 0.8495, 0.6506], ["Ti", 0.9948, 0.1974, 0.9328], ["Ti", 0.6962, 0.5319, 0.8208], ["O", 0.4986, 0.4789, 0.8064], ["O", 0.3917, 0.9237, 0.7975], ["O", 0.8368, 0.1786, 0.6496], ["Ti", 0.2759, 0.3994, 0.733], ["O", 0.3518, 0.6514, 0.9596], ["O", 0.7408, 0.6547, 0.7897], ["O", 0.964, 0.2836, 0.8031], ["O", 0.8717, 0.6424, 0.843], ["Ti", 0.1494, 0.0184, 0.9427], ["Ti", 0.3353, 0.9867, 0.6784], ["Sc", 0.836, 0.499, 0.6835], ["Ti", 0.9423, 0.3427, 0.7277], ["O", 0.9733, 0.7577, 0.7491], ["N", 0.0064, 0.0252, 0.6519], ["O", 0.9884, 0.5128, 0.6527], ["O", 0.3164, 0.6484, 0.6507], ["O", 0.6598, 0.8301, 0.9603], ["N", 0.1307, 0.1782, 0.8044], ["Ti", 0.5203, 0.5039, 0.7672], ["Ti", 0.4823, 0.6164, 0.9377], ["O", 0.6631, 0.3314, 0.6539], ["O", 0.066, 0.9334, 0.8567], ["O", 0.0996, 0.3281, 0.7486], ["O", 0.635, 0.4448, 0.7501], ["O", 0.1578, 0.9676, 0.6986], ["O", 0.249, 0.5334, 0.7041], ["Ti", 0.0558, 0.7563, 0.8272], ["O", 0.9619, 0.1941, 0.7015], ["O", 0.8167, 0.7053, 0.6493], ["N", 0.8629, 0.9784, 0.7983], ["N", 0.764, 0.3084, 0.7121], ["Sc", 0.7743, 0.6579, 0.8809], ["N", 0.359, 0.3294, 0.759], ["Ti", 0.1029, 0.9398, 0.7371], ["O", 0.2532, 0.4275, 0.8426], ["Sc", 0.1482, 0.6645, 0.6777], ["O", 0.668, 0.9863, 0.6964], ["O", 0.9914, 0.9912, 0.9623], ["O", 0.5933, 0.9646, 0.9066], ["Sc", 0.1751, 0.5042, 0.9334], ["O", 0.1122, 0.1082, 0.9117], ["Ti", 0.3279, 0.4968, 0.6709], ["Ti", 0.9679, 0.1477, 0.7752], ["O", 0.503, 0.9968, 0.6517], ["O", 0.8482, 0.5291, 0.9002], ["O", 0.2959, 0.1441, 0.9611], ["Ti", 0.3992, 0.9534, 0.7606], ["O", 0.5125, 0.6883, 0.6936], ["N", 0.0251, 0.6196, 0.7978], ["O", 0.4986, 0.8766, 0.7455], ["O", 0.4139, 0.6752, 0.8099], ["Sc", 0.9924, 0.6643, 0.9331], ["Ti", 0.6617, 0.9938, 0.9417], ["Ti", 0.5235, 0.8483, 0.6753], ["O", 0.8255, 0.1249, 0.7495], ["Sc", 0.6666, 0.1658, 0.6787], ["O", 0.6649, 0.6918, 0.915], ["Ti", 0.9761, 0.9786, 0.8843], ["Ti", 0.4342, 0.5723, 0.8371], ["N", 0.5611, 0.9883, 0.8406], ["Ti", 0.0094, 0.0123, 0.8241], ["O", 0.949, 0.8208, 0.9104], ["O", 0.8404, 0.8562, 0.6966], ["O", 0.3585, 0.1767, 0.6506], ["O", 0.844, 0.6928, 0.9599], ["N", 0.4906, 0.5093, 0.6506]]}, "structure_after_r2scan": {"lattice_angstrom": [[9.567, 5.524, 0.0], [-9.567, 5.524, 0.0], [0.0, 0.0, 45.926]], "sites_fractional": [["Ga", 0.9985, 0.4996, 0.6129], ["Ga", 0.1709, 0.8341, 0.611], ["Ga", 0.0027, 0.0009, 0.6112], ["Ga", 0.169, 0.3351, 0.609], ["Ga", 0.3316, 0.6637, 0.6106], ["Ga", 0.3357, 0.1673, 0.6112], ["Ga", 0.5007, 0.5006, 0.6097], ["Ga", 0.666, 0.8318, 0.6093], ["Ga", 0.4999, 0.9984, 0.6108], ["Ga", 0.6665, 0.3331, 0.6128], ["Ga", 0.8328, 0.6696, 0.61], ["Ga", 0.8326, 0.1658, 0.6093], ["N", 0.1651, 0.6644, 0.5973], ["N", 0.3357, 0.001, 0.5968], ["N", 0.1702, 0.1684, 0.5967], ["N", 0.3338, 0.5, 0.5959], ["N", 0.4973, 0.8318, 0.5967], ["N", 0.5026, 0.3335, 0.5971], ["N", 0.6667, 0.6664, 0.5955], ["N", 0.8338, 0.9992, 0.5964], ["N", 0.6659, 0.1671, 0.5974], ["N", 0.8321, 0.5, 0.5981], ["N", 0.0033, 0.8341, 0.5972], ["N", 0.0005, 0.3349, 0.597], ["Ga", 0.1661, 0.6661, 0.5548], ["Ga", 0.3337, 0.0002, 0.5545], ["Ga", 0.1675, 0.1668, 0.5544], ["Ga", 0.3336, 0.5003, 0.5539], ["Ga", 0.4993, 0.8331, 0.5543], ["Ga", 0.5007, 0.3332, 0.5547], ["Ga", 0.6667, 0.6665, 0.5538], ["Ga", 0.8336, 0.9998, 0.5542], ["Ga", 0.6661, 0.167, 0.5547], ["Ga", 0.833, 0.4997, 0.5552], ["Ga", 0.0007, 0.8336, 0.5546], ["Ga", 0.0003, 0.3344, 0.5545], ["N", 0.0, 0.5, 0.5404], ["N", 0.1667, 0.8333, 0.5404], ["N", 0.0, 0.0, 0.5404], ["N", 0.1667, 0.3333, 0.5404], ["N", 0.3333, 0.6667, 0.5404], ["N", 0.3333, 0.1667, 0.5404], ["N", 0.5, 0.5, 0.5404], ["N", 0.6667, 0.8333, 0.5404], ["N", 0.5, 0.0, 0.5404], ["N", 0.6667, 0.3333, 0.5404], ["N", 0.8333, 0.6667, 0.5404], ["N", 0.8333, 0.1667, 0.5404], ["Ga", 0.0, 0.5, 0.4978], ["Ga", 0.1667, 0.8333, 0.4978], ["Ga", 0.0, 0.0, 0.4978], ["Ga", 0.1667, 0.3333, 0.4978], ["Ga", 0.3333, 0.6667, 0.4978], ["Ga", 0.3333, 0.1667, 0.4978], ["Ga", 0.5, 0.5, 0.4978], ["Ga", 0.6667, 0.8333, 0.4978], ["Ga", 0.5, 0.0, 0.4978], ["Ga", 0.6667, 0.3333, 0.4978], ["Ga", 0.8333, 0.6667, 0.4978], ["Ga", 0.8333, 0.1667, 0.4978], ["N", 0.1667, 0.6667, 0.4839], ["N", 0.3333, 1.0, 0.4839], ["N", 0.1667, 0.1667, 0.4839], ["N", 0.3333, 0.5, 0.4839], ["N", 0.5, 0.8333, 0.4839], ["N", 0.5, 0.3333, 0.4839], ["N", 0.6667, 0.6667, 0.4839], ["N", 0.8333, 1.0, 0.4839], ["N", 0.6667, 0.1667, 0.4839], ["N", 0.8333, 0.5, 0.4839], ["N", 0.0, 0.8333, 0.4839], ["N", 1.0, 0.3333, 0.4839], ["Ga", 0.1667, 0.6667, 0.4413], ["Ga", 0.3333, 1.0, 0.4413], ["Ga", 0.1667, 0.1667, 0.4413], ["Ga", 0.3333, 0.5, 0.4413], ["Ga", 0.5, 0.8333, 0.4413], ["Ga", 0.5, 0.3333, 0.4413], ["Ga", 0.6667, 0.6667, 0.4413], ["Ga", 0.8333, 1.0, 0.4413], ["Ga", 0.6667, 0.1667, 0.4413], ["Ga", 0.8333, 0.5, 0.4413], ["Ga", 0.0, 0.8333, 0.4413], ["Ga", 1.0, 0.3333, 0.4413], ["N", 0.0, 0.5, 0.4273], ["N", 0.1667, 0.8333, 0.4273], ["N", 0.0, 0.0, 0.4273], ["N", 0.1667, 0.3333, 0.4273], ["N", 0.3333, 0.6667, 0.4273], ["N", 0.3333, 0.1667, 0.4273], ["N", 0.5, 0.5, 0.4273], ["N", 0.6667, 0.8333, 0.4273], ["N", 0.5, 0.0, 0.4273], ["N", 0.6667, 0.3333, 0.4273], ["N", 0.8333, 0.6667, 0.4273], ["N", 0.8333, 0.1667, 0.4273], ["Ga", 0.0, 0.5, 0.3847], ["Ga", 0.1667, 0.8333, 0.3847], ["Ga", 0.0, 0.0, 0.3847], ["Ga", 0.1667, 0.3333, 0.3847], ["Ga", 0.3333, 0.6667, 0.3847], ["Ga", 0.3333, 0.1667, 0.3847], ["Ga", 0.5, 0.5, 0.3847], ["Ga", 0.6667, 0.8333, 0.3847], ["Ga", 0.5, 0.0, 0.3847], ["Ga", 0.6667, 0.3333, 0.3847], ["Ga", 0.8333, 0.6667, 0.3847], ["Ga", 0.8333, 0.1667, 0.3847], ["N", 0.1667, 0.6667, 0.3708], ["N", 0.3333, 1.0, 0.3708], ["N", 0.1667, 0.1667, 0.3708], ["N", 0.3333, 0.5, 0.3708], ["N", 0.5, 0.8333, 0.3708], ["N", 0.5, 0.3333, 0.3708], ["N", 0.6667, 0.6667, 0.3708], ["N", 0.8333, 1.0, 0.3708], ["N", 0.6667, 0.1667, 0.3708], ["N", 0.8333, 0.5, 0.3708], ["N", 0.0, 0.8333, 0.3708], ["N", 1.0, 0.3333, 0.3708], ["H", 0.3333, 1.0, 0.3486], ["H", 0.1667, 0.1667, 0.3486], ["H", 0.3333, 0.5, 0.3486], ["H", 0.5, 0.8333, 0.3486], ["H", 0.6667, 0.6667, 0.3486], ["H", 0.6667, 0.1667, 0.3486], ["H", 0.8333, 0.5, 0.3486], ["H", 0.0, 0.8333, 0.3486], ["H", 1.0, 0.3333, 0.3486], ["Ga", 0.0044, 0.5031, 0.9988], ["Ga", 0.1657, 0.834, 0.9975], ["Ga", 0.9987, 0.9997, 0.0027], ["Ga", 0.1638, 0.3311, 0.9975], ["Ga", 0.3356, 0.6652, 0.9992], ["Ga", 0.3288, 0.164, 0.0005], ["Ga", 0.4974, 0.4996, 0.0001], ["Ga", 0.6644, 0.8322, 0.002], ["Ga", 0.4994, 0.9985, 0.0009], ["Ga", 0.6669, 0.3338, 0.0069], ["Ga", 0.8331, 0.6702, 0.9998], ["Ga", 0.8364, 0.1693, 0.9988], ["N", 0.1708, 0.6714, 0.0131], ["N", 0.3325, 0.9986, 0.0134], ["N", 0.1655, 0.1678, 0.0148], ["N", 0.3301, 0.4962, 0.0141], ["N", 0.4988, 0.8318, 0.0148], ["N", 0.4978, 0.3313, 0.0137], ["N", 0.6659, 0.6658, 0.0145], ["N", 0.8314, 0.0011, 0.0145], ["N", 0.6688, 0.1678, 0.0142], ["N", 0.8345, 0.5025, 0.0132], ["N", 0.0012, 0.8325, 0.0146], ["N", 0.9981, 0.3352, 0.0137], ["Ga", 0.1681, 0.6683, 0.0556], ["Ga", 0.3323, 0.9988, 0.056], ["Ga", 0.1664, 0.168, 0.0566], ["Ga", 0.3318, 0.4992, 0.056], ["Ga", 0.4991, 0.8321, 0.0568], ["Ga", 0.4979, 0.3331, 0.0571], ["Ga", 0.6667, 0.6666, 0.0566], ["Ga", 0.8331, 0.0004, 0.0567], ["Ga", 0.6675, 0.1652, 0.0571], ["Ga", 0.8359, 0.5024, 0.0567], ["Ga", 0.001, 0.8332, 0.0565], ["Ga", 0.0003, 0.3337, 0.0558], ["N", 0.0, 0.5, 0.0705], ["N", 0.1667, 0.8333, 0.0705], ["N", 0.0, 0.0, 0.0705], ["N", 0.1667, 0.3333, 0.0705], ["N", 0.3333, 0.6667, 0.0705], ["N", 0.3333, 0.1667, 0.0705], ["N", 0.5, 0.5, 0.0705], ["N", 0.6667, 0.8333, 0.0705], ["N", 0.5, 0.0, 0.0705], ["N", 0.6667, 0.3333, 0.0705], ["N", 0.8333, 0.6667, 0.0705], ["N", 0.8333, 0.1667, 0.0705], ["Ga", 0.0, 0.5, 0.1131], ["Ga", 0.1667, 0.8333, 0.1131], ["Ga", 0.0, 0.0, 0.1131], ["Ga", 0.1667, 0.3333, 0.1131], ["Ga", 0.3333, 0.6667, 0.1131], ["Ga", 0.3333, 0.1667, 0.1131], ["Ga", 0.5, 0.5, 0.1131], ["Ga", 0.6667, 0.8333, 0.1131], ["Ga", 0.5, 0.0, 0.1131], ["Ga", 0.6667, 0.3333, 0.1131], ["Ga", 0.8333, 0.6667, 0.1131], ["Ga", 0.8333, 0.1667, 0.1131], ["N", 0.1667, 0.6667, 0.127], ["N", 0.3333, 1.0, 0.127], ["N", 0.1667, 0.1667, 0.127], ["N", 0.3333, 0.5, 0.127], ["N", 0.5, 0.8333, 0.127], ["N", 0.5, 0.3333, 0.127], ["N", 0.6667, 0.6667, 0.127], ["N", 0.8333, 1.0, 0.127], ["N", 0.6667, 0.1667, 0.127], ["N", 0.8333, 0.5, 0.127], ["N", 0.0, 0.8333, 0.127], ["N", 1.0, 0.3333, 0.127], ["Ga", 0.1667, 0.6667, 0.1697], ["Ga", 0.3333, 1.0, 0.1697], ["Ga", 0.1667, 0.1667, 0.1697], ["Ga", 0.3333, 0.5, 0.1697], ["Ga", 0.5, 0.8333, 0.1697], ["Ga", 0.5, 0.3333, 0.1697], ["Ga", 0.6667, 0.6667, 0.1697], ["Ga", 0.8333, 1.0, 0.1697], ["Ga", 0.6667, 0.1667, 0.1697], ["Ga", 0.8333, 0.5, 0.1697], ["Ga", 0.0, 0.8333, 0.1697], ["Ga", 1.0, 0.3333, 0.1697], ["N", 0.0, 0.5, 0.1836], ["N", 0.1667, 0.8333, 0.1836], ["N", 0.0, 0.0, 0.1836], ["N", 0.1667, 0.3333, 0.1836], ["N", 0.3333, 0.6667, 0.1836], ["N", 0.3333, 0.1667, 0.1836], ["N", 0.5, 0.5, 0.1836], ["N", 0.6667, 0.8333, 0.1836], ["N", 0.5, 0.0, 0.1836], ["N", 0.6667, 0.3333, 0.1836], ["N", 0.8333, 0.6667, 0.1836], ["N", 0.8333, 0.1667, 0.1836], ["Ga", 0.0, 0.5, 0.2262], ["Ga", 0.1667, 0.8333, 0.2262], ["Ga", 0.0, 0.0, 0.2262], ["Ga", 0.1667, 0.3333, 0.2262], ["Ga", 0.3333, 0.6667, 0.2262], ["Ga", 0.3333, 0.1667, 0.2262], ["Ga", 0.5, 0.5, 0.2262], ["Ga", 0.6667, 0.8333, 0.2262], ["Ga", 0.5, 0.0, 0.2262], ["Ga", 0.6667, 0.3333, 0.2262], ["Ga", 0.8333, 0.6667, 0.2262], ["Ga", 0.8333, 0.1667, 0.2262], ["N", 0.1667, 0.6667, 0.2401], ["N", 0.3333, 1.0, 0.2401], ["N", 0.1667, 0.1667, 0.2401], ["N", 0.3333, 0.5, 0.2401], ["N", 0.5, 0.8333, 0.2401], ["N", 0.5, 0.3333, 0.2401], ["N", 0.6667, 0.6667, 0.2401], ["N", 0.8333, 1.0, 0.2401], ["N", 0.6667, 0.1667, 0.2401], ["N", 0.8333, 0.5, 0.2401], ["N", 0.0, 0.8333, 0.2401], ["N", 1.0, 0.3333, 0.2401], ["H", 0.3333, 1.0, 0.2624], ["H", 0.1667, 0.1667, 0.2624], ["H", 0.3333, 0.5, 0.2624], ["H", 0.5, 0.8333, 0.2624], ["H", 0.6667, 0.6667, 0.2624], ["H", 0.6667, 0.1667, 0.2624], ["H", 0.8333, 0.5, 0.2624], ["H", 0.0, 0.8333, 0.2624], ["H", 1.0, 0.3333, 0.2624], ["O", 0.2321, 0.7734, 0.842], ["Ti", 0.0, 0.1703, 0.6647], ["Ti", 0.9165, 0.413, 0.8058], ["Ti", 0.047, 0.6187, 0.7559], ["Ti", 0.9758, 0.8469, 0.6746], ["O", 0.3495, 0.3483, 0.6967], ["O", 0.1448, 0.8476, 0.9568], ["O", 0.6202, 0.5516, 0.8538], ["O", 0.9987, 0.4122, 0.8482], ["O", 0.2788, 0.0174, 0.7589], ["O", 0.1683, 0.3371, 0.6507], ["Ti", 0.8179, 0.9756, 0.7252], ["O", 0.8379, 0.9854, 0.9176], ["O", 0.8254, 0.148, 0.9585], ["Ti", 0.9727, 0.4609, 0.8876], ["Sc", 0.6505, 0.895, 0.8725], ["Ti", 0.4158, 0.8076, 0.8325], ["O", 0.4117, 0.1654, 0.8135], ["O", 0.0329, 0.52, 0.7154], ["Ti", 0.3061, 0.1682, 0.7855], ["O", 0.429, 0.5654, 0.748], ["O", 0.5311, 0.0021, 0.9624], ["O", 0.6579, 0.5007, 0.6915], ["N", 0.993, 0.3301, 0.9085], ["N", 0.9001, 0.3946, 0.7624], ["Ti", 0.6442, 0.6415, 0.6722], ["O", 0.9907, 0.6936, 0.6892], ["O", 0.0247, 0.5375, 0.96], ["O", 0.8126, 0.8516, 0.8663], ["O", 0.0079, 0.1268, 0.8558], ["N", 0.7293, 0.3606, 0.8137], ["Ti", 0.0828, 0.3022, 0.8383], ["N", 0.0082, 0.008, 0.7468], ["Ti", 0.3735, 0.7037, 0.7304], ["N", 0.2428, 0.732, 0.7498], ["N", 0.3588, 0.8275, 0.6951], ["O", 0.5738, 0.1343, 0.7668], ["O", 0.0523, 0.8704, 0.8028], ["O", 0.638, 0.8059, 0.6485], ["O", 0.3489, 0.5198, 0.9133], ["Ti", 0.8112, 0.8183, 0.937], ["O", 0.5025, 0.4999, 0.9609], ["Ti", 0.4871, 0.2998, 0.6779], ["Sc", 0.5665, 0.1246, 0.8135], ["Ti", 0.7042, 0.307, 0.7499], ["N", 0.4836, 0.1518, 0.6968], ["O", 0.1159, 0.6103, 0.9053], ["N", 0.1238, 0.3146, 0.9579], ["O", 0.7396, 0.8251, 0.7489], ["Ti", 0.8709, 0.8286, 0.7744], ["O", 0.4808, 0.713, 0.8613], ["O", 0.193, 0.8403, 0.6508], ["Ti", 0.9929, 0.1939, 0.933], ["Ti", 0.7112, 0.5234, 0.821], ["O", 0.5146, 0.4694, 0.8065], ["O", 0.4093, 0.9137, 0.798], ["O", 0.8418, 0.1712, 0.6498], ["Ti", 0.2903, 0.3883, 0.7331], ["O", 0.3523, 0.6501, 0.9597], ["O", 0.7571, 0.6492, 0.7905], ["O", 0.9834, 0.2777, 0.8036], ["O", 0.8857, 0.6352, 0.8442], ["Ti", 0.1472, 0.0142, 0.9427], ["Ti", 0.3425, 0.9818, 0.6784], ["Sc", 0.8405, 0.4929, 0.6835], ["Ti", 0.9567, 0.3363, 0.7279], ["O", 0.9874, 0.7499, 0.75], ["N", 0.0097, 0.0151, 0.6519], ["O", 0.9913, 0.5076, 0.6528], ["O", 0.3158, 0.6362, 0.6509], ["O", 0.662, 0.8296, 0.9608], ["N", 0.1499, 0.1689, 0.8032], ["Ti", 0.5354, 0.4939, 0.7672], ["Ti", 0.4825, 0.6159, 0.937], ["O", 0.6682, 0.3243, 0.654], ["O", 0.0806, 0.9315, 0.8586], ["O", 0.1135, 0.318, 0.7481], ["O", 0.6562, 0.4392, 0.7507], ["O", 0.1679, 0.9598, 0.6982], ["O", 0.2577, 0.5213, 0.7048], ["Ti", 0.0682, 0.7421, 0.827], ["O", 0.9664, 0.1763, 0.7019], ["O", 0.8209, 0.694, 0.65], ["N", 0.8833, 0.9736, 0.7988], ["N", 0.7781, 0.3008, 0.7117], ["Sc", 0.7823, 0.6543, 0.8807], ["N", 0.3778, 0.3201, 0.7585], ["Ti", 0.1163, 0.9307, 0.7369], ["O", 0.2674, 0.4196, 0.8425], ["Sc", 0.154, 0.659, 0.6779], ["O", 0.6755, 0.9802, 0.6968], ["O", 0.9895, 0.9876, 0.9625], ["O", 0.579, 0.939, 0.9079], ["Sc", 0.1749, 0.5022, 0.9342], ["O", 0.1102, 0.1063, 0.9126], ["Ti", 0.331, 0.4873, 0.6709], ["Ti", 0.9904, 0.1417, 0.7753], ["O", 0.5093, 0.9901, 0.6519], ["O", 0.8523, 0.5272, 0.9015], ["O", 0.293, 0.1401, 0.9614], ["Ti", 0.4137, 0.9406, 0.761], ["O", 0.5166, 0.6796, 0.6938], ["N", 0.0353, 0.6067, 0.7977], ["O", 0.5119, 0.8636, 0.7455], ["O", 0.4292, 0.6666, 0.8095], ["Sc", 0.9934, 0.6622, 0.9334], ["Ti", 0.6596, 0.9884, 0.9417], ["Ti", 0.5298, 0.8428, 0.6761], ["O", 0.8402, 0.1174, 0.7504], ["Sc", 0.6757, 0.1596, 0.6784], ["O", 0.6658, 0.6914, 0.9146], ["Ti", 0.9859, 0.9777, 0.8834], ["Ti", 0.4489, 0.562, 0.8363], ["N", 0.5721, 0.9761, 0.842], ["Ti", 0.0322, 0.0078, 0.8238], ["O", 0.9544, 0.8209, 0.9117], ["O", 0.8491, 0.8483, 0.6973], ["O", 0.3638, 0.1653, 0.6508], ["O", 0.8412, 0.6888, 0.96], ["N", 0.4941, 0.5009, 0.6507]]}, "definitions": "The barrier for holes is the channel's valence edge less the insulator's, and that for electrons is the insulator's conduction edge less the channel's. By our own rule, the glass's valence edge passes over one filled level for every 20 anions, which in oxides usually puts it 0.2 to 0.7 eV under the highest, and with nitrogen can put it further. Its conduction edge passes over up to as many empty levels that are spread over fewer than ten atoms.", "run_times": ["r²SCAN and HSE06 on the channel's crystal (4 atoms): 11 s on 16 vCPUs (Intel Xeon).", "melt, quench and vibrations of the glass with PET-MAD, 6 runs (109 atoms): 1,769 to 2,134 s each on 4 vCPUs (AMD EPYC).", "r²SCAN relaxation of the glass in the DFT code, 6 runs (109 atoms): 274 to 706 s each on 16 vCPUs (Intel Xeon).", "levels of the glass in the DFT code, once with HSE06 and twice with dielectric-dependent PBE0, 6 runs (109 atoms): 483 to 839 s each on 16 vCPUs (Intel Xeon).", "melt and quench of the insulator on the channel with PET-MAD, 10 runs (288 atoms): 1,456 to 1,763 s each on 16 vCPUs (AMD EPYC).", "r²SCAN relaxation of the stack in the DFT code, 10 runs (378 atoms): 336 to 962 s each on 16 vCPUs (AMD EPYC, Intel Xeon)."]}